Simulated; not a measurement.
{"formula": "ZrCuSn", "space_group": "Pnma", "property": "relaxed structure and formation energy", "method": {"name": "r²SCAN", "program": "dft", "known_error": "On alloys and other crystals with few anions or none in our tests, it missed measured formation enthalpies by 0.05 eV per atom and volumes by 1.5% on average. Its competing phases and elements may have used one too. Put on one zero, their energies agreed within 0.13 meV per atom in nine of ten, but about one magnetic run in fifty ended in another state."}, "notes": ["A learned potential took the relaxation's first steps, and DFT finished it. No distortion of lower symmetry was looked for, except any that an order of spins or orbitals brings, so the crystal may be unstable against one.", "The values with spin–orbit coupling rest on a further run, with no atom moved. All the others leave it out.", "The hull is built from a list of measured and predicted phases of these elements, in the same method. Most of those were relaxed by a learned potential and then loosely by DFT, which in a few left the potential's cell as it was.", "In our tests the cohesive energies of 22 transition metals missed by 0.4 eV per atom on average, and a compound carries its elements' errors in proportion.", "The states at the Fermi level are averaged over about 0.1 eV.", "The formation energy is relative to ω-Zr (lower in r²SCAN than its usual form), fcc Cu and grey Sn.", "r²SCAN puts grey tin, the reference for Sn, about 0.1 eV per atom too far below white tin, the metal (against the real difference in Mehl et al., arXiv:2010.07168). So a metal's formation energy can be about 0.1 eV too high for each Sn atom, as our fit to measured intermetallics also finds, with a wide scatter. That changes its energy above the hull only where elemental Sn is a competing phase."], "caution": "Some of these results are doubtful; see the notes after them.", "values": {"formation_energy_eV_per_atom": -0.432, "energy_above_hull_meV_per_atom": 0, "cohesive_energy_eV_per_atom": 4.71, "band_gap_eV": 0.0, "states_at_fermi_level_per_eV_per_atom": 0.38, "unenhanced_sommerfeld_coefficient_mJ_per_K2_per_mol_of_atoms": 0.91, "density_g_per_cm3": 8.12, "volume_Å3_per_atom": 18.63, "magnetic_order": "none", "formation_energy_with_spin_orbit_eV_per_atom": -0.433, "band_gap_with_spin_orbit_eV": 0.0, "states_at_fermi_level_with_spin_orbit_per_eV_per_atom": 0.39, "dimensions_of_bonding": 3, "is_polar": false, "nearest_neighbours_Å": {"Cu–Sn": 2.55, "Zr–Cu": 2.96}, "neighbours": {"Zr": "6 Cu at 2.96 to 3.16 Å, 6 Sn at 2.98 to 3.24 Å and 2 Zr at 3.40 Å", "Cu": "4 Sn (2 at 2.55, 1 at 2.58 and 1 at 2.76 Å) and 6 Zr at 2.96 to 3.16 Å", "Sn": "4 Cu (2 at 2.55, 1 at 2.58 and 1 at 2.76 Å) and 6 Zr at 2.98 to 3.24 Å"}, "shortest_distances_of_other_pairs_Å": {"Cu–Cu": 3.63, "Sn–Sn": 3.89}, "lowest_mixture_of_other_formulas": [{"formula": "Cu2ZrSn", "space_group": "P6_3/mmc", "share_of_atoms": 0.667, "formation_energy_eV_per_atom": -0.309, "structure_is_from": "Alexandria"}, {"formula": "Zr5Sn4", "space_group": "P6_3/mcm", "share_of_atoms": 0.25, "formation_energy_eV_per_atom": -0.65, "structure_is_from": "the Materials Project"}, {"formula": "ZrSn2", "space_group": "Fddd", "share_of_atoms": 0.083, "formation_energy_eV_per_atom": -0.434, "structure_is_from": "the Materials Project"}], "energy_above_that_mixture_meV_per_atom": -28}, "structure": {"cell": {"a": 6.693, "b": 4.332, "c": 7.711}, "sites": [["Zr", "4c", 0.0006, 0.25, 0.2129], ["Cu", "4c", 0.3065, 0.25, 0.9129], ["Sn", "4c", 0.2191, 0.25, 0.5871]], "relaxed_in": "r²SCAN", "before_relaxation": {"source": "a calculated one from the Materials Project", "space_group": "Pnma", "cell": {"a": 6.694, "b": 4.326, "c": 7.718}, "sites": [["Zr", "4c", 0.0001, 0.25, 0.212], ["Cu", "4c", 0.3067, 0.25, 0.9128], ["Sn", "4c", 0.2189, 0.25, 0.5873]]}}, "notes_on_the_results": {"notes": ["Learned potentials relaxed some other structures of this formula and put them higher, and DFT didn't calculate them, so one may still be lower. The nearest is in space group P6_3mc, and is estimated to lie about 20 meV per atom higher.", "The relaxed crystal is itself among the listed phases, one from the Materials Project, and the Materials Project or the COD lists a sample in its space group.", "No lower state came from starting with parallel or opposed spins."]}, "run_times": {"relaxation_and_ground_state": ["r²SCAN single point, 10 runs: from 13 s (12 atoms, 144 k-points, spin-polarised, light settings) to 45 s (24 atoms, 72 k-points, spin-polarised, light settings) on 4 vCPUs, summing to 4.5 min.", "r²SCAN single point (24 atoms, 72 k-points, spin-polarised, light settings): 21 s on 16 vCPUs (AMD EPYC).", "r²SCAN relaxation (12 atoms, 168 k-points, 7 steps): 40 s on 4 vCPUs (Intel Xeon 6975P-C).", "r²SCAN single point with band energies (12 atoms, 210 k-points, bands at 198 k-points): 27 s on 4 vCPUs (AMD EPYC 9R45).", "r²SCAN single point with density of states (12 atoms, 108 k-points, 864-point k-mesh for the density of states): 25 s on 4 vCPUs (AMD EPYC 9R45).", "r²SCAN+SOC single point with density of states (12 atoms, 108 k-points, 864-point k-mesh for the density of states): 32 s on 16 vCPUs (AMD EPYC).", "Together these used 38 vCPU-minutes."]}}